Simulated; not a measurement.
{"formula": "MnH2P2O7", "space_group": "C2/c", "property": "band gap", "method": {"name": "HSE06, without phonons or spin–orbit coupling", "program": "dft", "known_error": "We have no test on such salts of divalent manganese, and in our tests on ten ionic halides without moments, to which it gave 4 to 6 eV, HSE06 was 1.1 to 2.6 eV narrower than the measured band gap."}, "notes": ["Whether the gap is direct is judged in the zone of the magnetic cell, which is twice as large as the crystal's primitive cell and folds its bands.", "Excitations within a partly filled d shell can absorb light far below this gap.", "The remaining notes are on the crystal's structure and ground state.", "r²SCAN+U can choose the wrong magnetic order, or give one to a crystal that really has none."], "values": {"band_gap_eV": 5.82, "gap_type": "direct", "least_direct_gap_eV": 5.82, "sizes_of_the_largest_moments_within_atomic_spheres_μB": {"Mn": 4.22}}, "structure": {"cell": {"a": 7.107, "b": 7.893, "c": 9.412, "beta": 101.03}, "sites": [["Mn", "4a", 0, 0, 0], ["H", "8f", 0.2016, 0.2947, 0.1417], ["P", "8f", 0.1686, 0.3774, 0.687], ["O", "4e", 0, 0.5303, 0.25], ["O", "8f", 0.0935, 0.2246, 0.6033], ["O", "8f", 0.1807, 0.1745, 0.1725], ["O", "8f", 0.2439, 0.0158, 0.8889]], "relaxed_in": "r²SCAN+U (U = 1.7 eV on Mn)", "starting_structure": "a calculated one from the Materials Project"}, "ground_state": {"method": "r²SCAN+U", "program": "dft", "energy_above_hull_meV_per_atom": 0, "band_gap_eV": 4.72, "magnetic_order": "antiferromagnetic"}, "run_times": {"this_property": ["HSE06 single point with band energies (48 atoms, 12 k-points, bands at 7 k-points, spin-polarised): 97 s on 16 vCPUs (AMD EPYC)."]}}